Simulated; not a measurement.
{"formula": "BaSrPd", "space_group": "P3m1", "property": "relaxed structure and formation energy", "method": {"name": "r²SCAN+rVV10", "program": "dft", "known_error": "On layered crystals in our tests, it missed measured formation enthalpies by 0.08 eV per atom and volumes by 1.9% on average. Its competing phases and elements may have used any of our builds. Put on one zero, their energies agreed within 0.13 meV per atom in nine of ten, but about one magnetic run in fifty ended in another state."}, "notes": ["A learned potential took the relaxation's first steps, and DFT finished it. No distortion of lower symmetry was looked for, except any that an order of spins or orbitals brings, so the crystal may be unstable against one.", "The hull is built from a list of measured and predicted phases of these elements, in the same method. Most of those were relaxed by a learned potential and then loosely by DFT, which in a few left the potential's cell as it was.", "In our tests the cohesive energies of 22 transition metals missed by 0.4 eV per atom on average, and a compound carries its elements' errors in proportion.", "The states at the Fermi level are averaged over about 0.1 eV.", "Our list of phases has no other structure of this formula, so none was compared."], "values": {"formation_energy_eV_per_atom": -0.389, "energy_above_hull_meV_per_atom": 39, "cohesive_energy_eV_per_atom": 3.26, "band_gap_eV": 0.0, "states_at_fermi_level_per_eV_per_atom": 0.39, "unenhanced_sommerfeld_coefficient_mJ_per_K2_per_mol_of_atoms": 0.91, "density_g_per_cm3": 4.37, "volume_Å3_per_atom": 41.94, "magnetic_order": "none", "dimensions_of_bonding": 2, "is_polar": true, "nearest_neighbours_Å": {"Sr–Pd": 3.05, "Ba–Pd": 3.11}, "neighbours": {"Ba": "3 Pd at 3.11 Å", "Sr": "3 Pd at 3.05 Å", "Pd": "3 Sr at 3.05 Å and 3 Ba at 3.11 Å"}, "lowest_mixture_of_other_formulas": [{"formula": "Ba2SrPd", "space_group": "Immm", "share_of_atoms": 0.444, "formation_energy_eV_per_atom": -0.337, "structure_is_from": "Alexandria"}, {"formula": "Sr3Pd2", "space_group": "R-3", "share_of_atoms": 0.37, "formation_energy_eV_per_atom": -0.512, "structure_is_by_analogy": true}, {"formula": "Ba3Pd2", "space_group": "R-3", "share_of_atoms": 0.185, "formation_energy_eV_per_atom": -0.483, "structure_is_by_analogy": true}], "energy_above_that_mixture_meV_per_atom": 39}, "structure": {"cell": {"a": 4.452, "c": 7.33}, "sites": [["Ba", "1a", 0, 0, 0], ["Sr", "1b", "1/3", "2/3", 0.463], ["Pd", "1c", "2/3", "1/3", 0.2378]], "relaxed_in": "r²SCAN+rVV10", "before_relaxation": {"source": "a calculated one from the Alexandria database", "space_group": "P3m1", "cell": {"a": 4.54, "c": 7.295}, "sites": [["Ba", "1a", 0, 0, 0], ["Sr", "1b", "1/3", "2/3", 0.4635], ["Pd", "1c", "2/3", "1/3", 0.2434]]}}, "notes_on_the_results": {"notes": ["The strongest bonds, judged by their lengths, form layers, and the shortest contact between those is Ba–Sr at 4.70 Å.", "The formation energy is relative to bcc Ba, fcc Sr (ferromagnetic in r²SCAN+rVV10, unlike the real metal; the moments lower that metal by about 8 meV per Sr atom) and fcc Pd (ferromagnetic in r²SCAN+rVV10, unlike the real metal; the moments lower that metal by about 10 meV per Pd atom).", "No lower state came from starting with parallel spins."]}, "run_times": {"relaxation_and_ground_state": ["The learned potential PET-MAD, first guess at the structure, which DFT may not use (3 atoms): 10 s on 4 vCPUs (AMD EPYC).", "r²SCAN+rVV10 single point, 4 runs (3 atoms): from 8 s (288 k-points, light settings) to 13 s (288 k-points, spin-polarised, light settings) on 4 vCPUs (AMD EPYC), summing to 44 s.", "r²SCAN+rVV10 relaxation (3 atoms, 375 k-points, 5 steps): 17 s on 4 vCPUs (AMD EPYC).", "r²SCAN+rVV10 relaxation (3 atoms, 2,025 k-points, 5 steps): 19 s on 16 vCPUs (AMD EPYC).", "r²SCAN+rVV10 single point with band energies (3 atoms, 450 k-points, bands at 237 k-points): 23 s on 4 vCPUs (AMD EPYC).", "Together these used 11 vCPU-minutes."]}}